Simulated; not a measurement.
{"formula": "SrAg3Ge2", "space_group": "C2/m", "property": "orbital make-up of the electronic states", "method": {"name": "r²SCAN, with Löwdin's projections of the states", "program": "our DFT code", "known_error": "In our tests on 61 crystals, our DFT code and VASP agreed within 0.05 eV on a centre and 1 point on a share nine times in ten, but another choice of orbitals often changes a share by 10 to 60% of itself, and typically moves a centre by 0.1 eV, or by 0.3 for an early metal's d and 0.7 for a metal's p."}, "notes": ["Our DFT code projects the states on free atoms' orbitals, made orthogonal by Löwdin's method, and our own script averages over energy, so counts and shares are approximate.", "A shell's centre is the mean energy of the middle 80% of its filled states, over all its element's atoms, and its marks are the means around their 10% and 90% points. Its count includes its share of the bonds, so a formally empty shell has one too.", "Energies are from the Fermi level, and states are counted down to −12 eV, or −17 for Ge 4s and Ge 4p. A shell may have gaps between its marks, so its centre is a mean and needn't be a level. Weight in a distant band can pull a mark far out, and the centre too.", "Densities of states are of both spins, and are converged to about 5%, except beside narrow peaks and in dips. Those at the Fermi level are averaged over about 0.1 eV, so beside a steep edge they take in its tail.", "The rest of the states lies in shells that aren't named, such as most elements' outer s, or in no orbital, as between the atoms. Most metals' empty p shells aren't projected on, so their neighbours' counts and shares take in part of that weight.", "The empty d shell of Sr is projected on for the shares, and not for the counts.", "The d shell of Sr is wide enough to take in part of the neighbours' states, so its weight at the Fermi level can be too high."], "values": {"filled_shells": {"Ag 4d": {"electrons_per_atom": 9.8, "centre_eV": -4.92, "lower_mark_eV": -5.9, "upper_mark_eV": -3.8}, "Ge 4s": {"electrons_per_atom": 1.6, "centre_eV": -8.49, "lower_mark_eV": -10.4, "upper_mark_eV": -2.9}, "Ge 4p": {"electrons_per_atom": 3.5, "centre_eV": -2.52, "lower_mark_eV": -5.9, "upper_mark_eV": -0.4}}, "states_at_the_fermi_level_per_eV_per_atom": 0.47, "mean_states_per_eV_per_atom_in_ranges_from_the_fermi_level": {"−1.5 to 0 eV": 0.44, "−0.3 to 0 eV": 0.47, "0 to 0.3 eV": 0.42, "0 to 1.5 eV": 0.25}, "shares_at_the_fermi_level_percent": {"Ge 4p": 58, "Sr 4d": 16, "Ag 4d": 12, "Ge 4s": 3, "the rest": 11}, "states_at_the_fermi_level_per_eV_per_atom_of_its_element": {"Sr 4d": 0.45, "Ag 4d": 0.11, "Ge 4s": 0.037, "Ge 4p": 0.83}}, "structure": {"cell": {"a": 16.424, "b": 4.33, "c": 7.894, "beta": 114.94}, "sites": [["Sr", "4i", 0.1507, 0, 0.0687], ["Ag", "4i", 0.0427, 0, 0.3736], ["Ag", "4i", 0.3158, 0, 0.5559], ["Ag", "4i", 0.404, 0, 0.3153], ["Ge", "4i", 0.1928, 0, 0.692], ["Ge", "4i", 0.4816, 0, 0.835]], "relaxed_in": "r²SCAN", "starting_structure": "a calculated one from the Alexandria database"}, "ground_state": {"method": "r²SCAN", "program": "our DFT code", "energy_above_hull_meV_per_atom": 76, "magnetic_order": "none"}, "notes_on_the_results": {"notes": ["Within 1.5 eV of the Fermi level the density of states, per eV and atom and averaged over about 0.1 eV, is highest (0.48) at −0.05 eV. Within 1.5 eV of the Fermi level it is lowest (0.18) at +0.90 eV."]}, "run_times": {"this_property": ["Our DFT code, r²SCAN single point with density of states, 2 runs (12 atoms, 405 k-points, 2,304-point k-mesh for the density of states): 88 s to 1.9 min each on 16 vCPUs (AMD EPYC).", "Of these, the runs added for the analysis of the shells (methods run: r²SCAN) used 23 vCPU-minutes.", "Of these, the runs added for the analysis of the Fermi level (methods run: r²SCAN) used 31 vCPU-minutes.", "A calculation may also rest on runs that weren't added for it."]}}